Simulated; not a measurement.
{"material": "amorphous As₃₈Ge₂₉Se₃₃", "nominal_atomic_percent": {"As": 38.0, "Ge": 29.0, "Se": 33.0}, "how_its_cells_were_made": "A learned potential (a NEP) cooled 6 melts of about 100 atoms (starting temperature 1200 K) at 0.7 K/ps, under 0.3 GPa, and another, PET-MAD, annealed them. VASP, in r²SCAN+rVV10 without spin, then relaxed each glass's atoms and volume at 0 K. The melts were cooled under a load, which was chosen to bring six trial glasses near their measured densities. So fast a quench leaves more disorder than a real glass has, and the composition may really crystallise or unmix.", "cell": "Number 2 of 6. One cell's values scatter about the glass's.", "atoms_in_the_cell": {"As": 38, "Ge": 29, "Se": 33}, "structure": {"method": "A learned potential's quench, last relaxed in r²SCAN+rVV10 by our DFT code.", "cubic_cell_side_angstrom": 13.828, "positions_angstrom": {"As": [[1.77, 10.55, 8.23], [10.32, 10.85, 4.28], [6.78, 8.42, 0.45], [0.41, 9.5, 0.81], [5.26, 1.9, 4.92], [6.38, 7.53, 9.28], [13.31, 11.55, 7.82], [4.72, 9.44, 9.45], [0.22, 6.44, 3.57], [10.77, 12.68, 12.63], [3.37, 2.78, 10.88], [13.38, 12.97, 5.8], [7.83, 12.93, 11.37], [10.92, 12.84, 5.67], [7.17, 9.46, 3.07], [2.91, 6.94, 5.89], [11.91, 8.95, 4.64], [5.47, 13.25, 11.88], [5.28, 3.16, 0.43], [2.38, 6.47, 8.24], [1.2, 7.72, 11.22], [2.37, 0.78, 13.64], [2.7, 12.86, 8.44], [10.42, 7.1, 5.12], [12.76, 6.89, 11.75], [4.68, 8.65, 6.37], [8.82, 0.18, 13.4], [5.3, 9.86, 11.84], [13.01, 5.82, 1.44], [0.81, 4.54, 13.75], [3.5, 4.67, 5.26], [10.49, 8.74, 1.26], [8.06, 10.48, 5.1], [2.23, 8.43, 13.36], [6.65, 7.2, 6.8], [11.57, 8.39, 10.18], [2.91, 10.59, 12.36], [4.39, 0.96, 1.13]], "Ge": [[1.22, 10.08, 10.59], [4.55, 11.98, 3.6], [8.97, 8.05, 13.26], [3.44, 1.48, 3.3], [8.77, 2.99, 7.15], [12.17, 9.47, 7.07], [8.13, 1.15, 9.86], [0.44, 11.96, 3.59], [12.5, 7.91, 0.16], [5.45, 1.98, 12.02], [1.41, 8.49, 2.84], [2.15, 4.95, 3.31], [12.02, 3.84, 7.92], [4.38, 2.47, 8.66], [4.58, 5.85, 9.14], [6.82, 3.46, 3.64], [4.98, 12.79, 9.44], [13.47, 13.48, 10.23], [1.34, 4.22, 7.89], [4.92, 9.49, 4.06], [10.18, 12.36, 2.3], [9.29, 7.26, 10.16], [0.75, 2.27, 0.9], [7.36, 6.99, 2.41], [2.04, 12.09, 0.61], [8.72, 8.51, 6.33], [10.6, 0.49, 9.34], [9.81, 6.84, 2.7], [12.29, 0.8, 12.26]], "Se": [[13.59, 3.75, 9.69], [6.06, 0.74, 8.22], [2.65, 13.24, 4.42], [9.47, 5.96, 12.33], [9.95, 9.87, 7.94], [5.71, 5.6, 3.49], [1.2, 2.61, 3.32], [11.1, 1.73, 7.19], [4.14, 5.02, 11.32], [12.28, 1.88, 0.61], [5.42, 7.54, 12.49], [13.19, 11.28, 11.38], [8.14, 12.22, 1.11], [6.3, 11.02, 8.57], [6.28, 13.6, 4.17], [5.63, 4.25, 7.72], [10.79, 2.26, 11.03], [9.99, 4.97, 8.16], [10.98, 4.79, 2.15], [13.53, 4.44, 6.18], [7.34, 3.05, 11.08], [12.92, 7.56, 8.26], [2.07, 13.67, 10.59], [7.45, 2.77, 1.44], [3.75, 8.16, 2.45], [8.89, 9.48, 11.41], [11.96, 12.03, 0.81], [1.34, 9.98, 4.69], [2.76, 5.32, 0.97], [4.4, 11.66, 1.24], [8.86, 3.87, 4.76], [10.46, 0.42, 3.75], [2.41, 2.09, 7.36]]}}, "density": {"method": "The volume that VASP's r²SCAN+rVV10 gave after the learned potential's quench.", "known_error": "It was about 4% under the measured density in 32 chalcogenide glasses and films.", "g_per_cm3": 4.75}, "thermal_conductivity": {"method": "Calculated by the harmonic theory of Allen and Feldman, in r²SCAN+rVV10 without spin, by our plane-wave PAW DFT code. That relaxed the cell's atoms again at its volume, to 0.003 eV/Å, and found its force constants by perturbation theory, at 300 eV and Γ. They were interpolated to 4×4×4 wavevectors, with the long-ranged forces of the Born charges. A mode's diffusivity sums its couplings to the others by the heat flux, and we gave that sum's delta function a Gaussian's standard deviation of 0.45 meV, which is four spacings of the lower half of the modes. The modes have Bose–Einstein statistics, and the structure is frozen at every temperature. Anharmonicity, the long free paths of sound waves, any electrons' heat and a film's interfaces are left out.", "known_error": "It usually reads low, and it failed its check on changes. For about 35 chalcogenide glasses and films at room temperature, it gave a median of about 0.75 of the measured value, and 0.6 to 1.15 for eight in ten. Most bulk selenides read about 0.7, as did Ge₂Sb₂Te₅, the best-measured film, while one laboratory's films and two Te-rich glasses mostly read high. It followed the changes among bulk Ge–Ga–Se glasses, but among like tellurides it did worse than assuming none. Other temperatures are unchecked, and many such glasses soften or crystallise below 600 K.", "at_300_k_w_per_m_k": 0.195, "along_x_y_and_z_at_300_k_w_per_m_k": [0.21, 0.183, 0.191], "by_temperature_w_per_m_k": {"100 K": 0.173, "150 K": 0.185, "200 K": 0.19, "250 K": 0.193, "300 K": 0.195, "400 K": 0.196, "500 K": 0.197, "600 K": 0.197}}, "dielectric_response": {"method": "Perturbation theory in r²SCAN+rVV10 by our DFT code, on one shifted k-point, with the ions' part from the harmonic modes at Γ. One soft mode can dominate that part in a cell.", "known_error": "These weren't checked against measurements, and defect levels in a quenched cell's gap can inflate them. In 99 chalcogenide cells the electronic constant was a median 6% above that of a method in VASP, and the static one 9%. In this cell, the program warned that the k-points may be too few for this response.", "electronic_dielectric_constant": 12.7, "static_dielectric_constant": 18.1, "mean_born_charges_e": {"As": -0.06, "Ge": 1.98, "Se": -1.67}}, "run_times": ["r²SCAN+rVV10 relaxation, perturbation theory with a field and Allen–Feldman sums in our DFT code (100 atoms): 837 s on 16 vCPUs (AMD EPYC)."]}